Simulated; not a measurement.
{"formula": "Fr3MoF6", "space_group": "Fm-3m", "property": "a calculation that gave no result", "of": {"calculation": "magnetocrystalline anisotropy", "settings": {"functional": "r2SCAN", "self-consistent": false}}, "method": {"name": "magnetocrystalline anisotropy, for the crystal as relaxed in r²SCAN+U (U = 2.7 eV on Mo)", "program": "dft"}, "notes": ["The remaining notes are on the crystal's structure and ground state.", "Nearly all the compounds of Fr from which the hull is built are copies of like elements' compounds, so a missing competing phase is likelier than usual.", "The gap in r²SCAN+U may be too narrow, but a U on Mo or W can also open a gap in a crystal that is really a metal.", "r²SCAN+U can choose the wrong magnetic order, or give one to a crystal that really has none."], "caution": "The crystal's structure or ground state is in some doubt; see the notes after the results.", "structure": {"cell": {"a": 9.842}, "sites": [["Fr", "4a", 0, 0, 0], ["Fr", "8c", 0.25, 0.25, 0.25], ["Mo", "4b", 0.5, 0.5, 0.5], ["F", "24e", 0.2902, 0, 0]], "relaxed_in": "r²SCAN+U (U = 2.7 eV on Mo)", "starting_structure": "a guess, made by putting other elements into another crystal's structure, with its cell estimated from like compounds, by learned potentials and a fit to DFT's volumes"}, "ground_state": {"method": "r²SCAN+U", "program": "dft", "energy_above_hull_meV_per_atom": 0, "magnetic_order": "ferromagnetic", "kind_of_order_is_decided_in_this_method": false}, "notes_on_the_results": {"notes": ["It gave no orbital moments. In r²SCAN the spin moments within atomic spheres are Mo 1.72, F 0.04 μB. This calculation leaves out the U, so its moments and gap differ from the ground state's. The net spin moment gives μ₀M = 0.15 T. Without spin–orbit coupling, and on a rough k-mesh, the gap is about 2.0 eV. The crystal and its order are cubic, so to second order in the coupling no direction is favoured. The fourth-order constant that is left isn't calculated. No orbital moments are given, since they come from second variation, which fails for this crystal. The finest k-mesh has 64 points, with a smearing of 0.05 eV.", "The remaining notes are on the crystal's structure and ground state.", "The magnetic order is undecided, since the lowest states are too close to rank with confidence.", "The gap depends on the order: in r²SCAN+U and on the same k-points, another state, with opposed spins and no net moment, has a gap that is 0.05 eV wider."]}, "run_times": {"this_calculation": ["r²SCAN single point with force-theorem magnetic anisotropy, stopped by an error (10 atoms, 4×4×4 k-mesh, spin-polarised): 24 s on 16 vCPUs (Intel Xeon).", "r²SCAN single point (10 atoms, 4×4×4 k-mesh, spin-polarised): 43 s on 4 vCPUs (Intel Xeon).", "Together these used 9.3 vCPU-minutes."]}}